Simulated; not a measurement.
{"formula": "FeNi3Pt12", "space_group": "P4/mmm", "property": "magnetic ground state among collinear orders", "method": {"name": "r²SCAN", "program": "dft", "known_error": "On metals of V to Ni other than oxides and halides in our tests, it told rightly whether a magnet has a net moment or is an antiferromagnet in 82 of 96, made strong magnets' net moments 14% too large on average, and gave moments to 13 of 22 that have no magnetic order. Its competing phases and elements may have used any of our builds. Put on one zero, their energies agreed within 0.13 meV per atom in nine of ten, but about one magnetic run in fifty ended in another state."}, "notes": ["The moments are spins alone, and a site's is that within a sphere whose radius is about 0.4 of its atom's shortest bond.", "A label such as Ni1 counts that element's sites, in the structure's order.", "The values with spin–orbit coupling rest on a further run, with no atom moved and the spins started along c. All the others leave it out.", "Moments that are too large can reverse the polarisation's sign, as they do in iron.", "r²SCAN puts the magnetic metals Cr, Fe and Co too low in energy beside many of their compounds, so one that has been made can seem unstable, most of all where that element is among its competing phases.", "In our tests r²SCAN made most magnetic metals' net moments too large, a few by over half. A weak moment can be several times too large, and even a large one may not be real."], "caution": "Some of these results are doubtful; see the notes after them.", "values": {"magnetic_order": "ferromagnetic", "kind_of_order_is_decided_in_this_method": true, "net_moment_μB_per_formula_unit": 9.58, "magnetisation_T": 0.48, "site_moments_μB": {"Fe": 3.54, "Ni1": 1.07, "Ni2": 0.96, "Pt1": 0.36, "Pt2": 0.21, "Pt3": 0.29, "Pt4": 0.33, "Pt5": 0.24}, "spin_polarisation_at_fermi_level_percent": -29, "with_spin_orbit": {"sizes_of_spin_moments_μB": {"Fe": 3.53, "Ni": 0.95, "Pt": {"from": 0.19, "to": 0.32}}, "net_spin_moment_μB_per_formula_unit": 9.0}, "without_it_on_the_same_k_points": {"sizes_of_spin_moments_μB": {"Fe": 3.54, "Ni": 1.0, "Pt": {"from": 0.2, "to": 0.34}}, "net_spin_moment_μB_per_formula_unit": 9.33}, "list_of_orders": [{"order": "parallel spins", "energy_meV_per_magnetic_atom": 0}, {"order": "spins opposed in none of the Fe–Fe pairs at 3.86 Å and half at 15.45 Å", "energy_meV_per_magnetic_atom": 5.1}, {"order": "spins opposed in half of the Fe–Fe pairs at 3.86 Å and none at 15.45 Å", "energy_meV_per_magnetic_atom": 21}, {"order": "parallel spins on Fe with Ni1 and Ni2 opposed", "energy_meV_per_magnetic_atom": 32}, {"order": "spins opposed in all of the Fe–Fe pairs at 3.86 Å and none at 15.45 Å", "energy_meV_per_magnetic_atom": 37}]}, "structure": {"cell": {"a": 3.863, "c": 15.419}, "sites": [["Fe", "1a", 0, 0, 0], ["Ni", "1b", 0, 0, 0.5], ["Ni", "2g", 0, 0, 0.2521], ["Pt", "1c", 0.5, 0.5, 0], ["Pt", "1d", 0.5, 0.5, 0.5], ["Pt", "2h", 0.5, 0.5, 0.2506], ["Pt", "4i", 0, 0.5, 0.1251], ["Pt", "4i", 0, 0.5, 0.3759]], "relaxed_in": "r²SCAN", "starting_structure": "a calculated one from the Alexandria database"}, "ground_state": {"method": "r²SCAN", "program": "dft", "energy_above_hull_meV_per_atom": 21}, "notes_on_the_results": {"notes": ["By their coarse meshes of k-points, the list's energies can be several meV off.", "The polarisation is averaged over about 0.1 eV, and is negative since it favours the minority spin.", "This is the lowest state found from nine collinear starts. The list's distances and energies, per Fe or Ni atom, are from rougher runs with fewer k-points, on the structure relaxed from parallel spins. With the two compared states relaxed and with the full k-points, the best other state lies 6.0 meV per Fe or Ni atom higher. The list leaves out further states, from +40 up."]}}